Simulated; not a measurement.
{"material": "amorphous SiO₂/largely crystalline HfO₂ with an oxide layer of 75% Sm and 25% Al", "family": "dipole layers between amorphous silica and largely crystalline hafnia", "design": {"dopant": "Sm", "codopant": "Al", "share": 25}, "added_cations_1e14_per_cm2": {"Al": 1.81, "Sm": 5.44}, "method": "Learned potentials made this structure. NEP89 quenched the two films, and PET-MAD relaxed them, and then, with every mass set to 25 u, melted the middle of the stack at 5000 K, held it at 3200 K for 4.5 ps, cooled it to 1400 K in 9 ps and then to 100 K, and relaxed it. r²SCAN in our DFT code at 500 eV (PAW, Γ point, dipole correction) then relaxed it for up to 12 steps, towards 0.12 eV/Å. Atoms tagged 0 stayed where the potentials put them, and those tagged 2 moved as one body. The undoped stacks' and crystalline oxides' values were calculated beforehand in our DFT code, with the same PAW files. A threshold shift is the vacuum step of a blank, which is the same stack with a layer of HfO₂, less this stack's. The learned potential is poor for open 4f shells, so it melted Y in place of Sm, and only the DFT relaxation tells the two apart. There Sm is trivalent, with its 4f electrons held in the core, so their levels are left out of the gap.", "check_against_measurements": "This method missed its check: for six elements, differences between mean shifts were 0.32 V off, where 0.25 was allowed and predicting no change gives 0.44. That supports a large change's direction, and not its size. The other quantities are unchecked. Measured with Al alone, in other stacks: +40 mV for each 10¹⁴/cm² (Suarez-Segovia et al., IEEE Electron Device Letters), and +0.12 V for 0.56 nm of its oxide (Zheng et al., IEEE Transactions on Electron Devices, 2022). No measured shift was compared for Sm.", "limits": "There is no silicon channel, gate metal or fixed charge, and the layer was put at the interface by hand. The potentials have no explicit long-range electrostatics. PET-MAD's energies favour large dipoles more than r²SCAN's do, so it probably exaggerates differences between layers. The slab's free faces can set its gap. The melt's height is fixed by an assumed volume for each oxide, which the added thickness mostly repeats.", "note": "This is one small glass. Its step scatters from glass to glass by 0.6 to 1.2 V, depending on the layer, so only the mean of many is a prediction. A state's shares are as our DFT code divides it among the atoms, and another division would give other shares.", "caution": "Some of these results are doubtful; see the notes after them.", "zero_of_the_shifts": "The blank only adds HfO₂ to HfO₂, which should shift nothing, yet its vacuum step lies 0.26 ± 0.05 V from that of the stack with no layer, for an unknown cause. So the zero of these shifts is unsure by about that much, and those from the blank were mostly more negative than the measured ones.", "threshold_shift_of_all_cells_V": {"mean": -0.41, "standard_error": 0.08, "cells": 128, "mean_from_the_stack_with_no_layer": -0.145}, "r2SCAN": {"vacuum_step_hafnia_less_silica_eV": -1.109, "slab_gap_eV": 4.418, "highest_filled_state_shares": {"Si": 0.02, "O": 0.95, "Hf": 0.02, "Al": 0.0, "Sm": 0.01}, "lowest_empty_state_shares": {"Si": 0.01, "O": 0.48, "Hf": 0.37, "Al": 0.01, "Sm": 0.13}, "threshold_shift_V": -0.743, "largest_force_left_eV_per_angstrom": 1.05, "dopants": {"Al": {"effective_coordination_number": 3.96, "oxygen_bond_angstrom": 1.764, "share_of_its_oxygens_on_Si": 0.5, "share_of_its_oxygens_on_Hf": 0.62}, "Sm": {"effective_coordination_number": 5.33, "oxygen_bond_angstrom": 2.318, "share_of_its_oxygens_on_Si": 0.5, "share_of_its_oxygens_on_Hf": 0.58}}, "Si_O_Si_bridges": 38, "oxygens_on_one_Si": 20, "O_O_bonds": 0}, "structure_from_the_learned_potentials": {"cell_angstrom": [10.5, 10.5, 29.0], "elements": "Si Si Si O O O O O Si O O O O O O O O O Si O Si O O O Si O O O O O Si O Si O O Si Si O Si Si Si O O O Si O O O Si O O Si O Si Si O O O O O O O O Si O O O Si Si O Si Si Hf O O Hf Hf O Hf O O O O O O Hf O Hf O Hf Hf O O Hf Hf O O O O Hf O O Hf O O O O Hf Hf Hf O Hf O O O O O Hf O O O O O Hf O Hf Hf O Hf O O O Hf O Hf O O O O O Hf O O O Al O O Sm O O O O Sm O O O Sm O Al O Sm Sm O Sm", "tags": "10100011001001011011010010101011010110001111011001101101000110010101100012212221222112122222121212221112112111221111212111212122111122222121112111111111111111111111", "positions_angstrom": [[5.3, 9.481, 10.558], [5.356, 6.507, 5.836], [5.529, 1.639, 9.154], [4.18, 5.397, 5.676], [1.628, 4.806, 5.604], [1.114, 8.47, 7.771], [4.988, 2.522, 10.37], [6.024, 4.289, 12.174], [8.049, 5.33, 6.048], [6.78, 2.412, 8.501], [9.826, 1.617, 16.022], [6.089, 2.103, 5.984], [2.906, 4.525, 7.9], [3.645, 3.258, 12.38], [0.042, 10.028, 5.972], [7.069, 0.055, 14.373], [4.78, 4.177, 14.58], [6.75, 5.894, 5.243], [2.951, 5.528, 9.194], [5.774, 9.637, 12.145], [1.043, 8.726, 6.178], [5.529, 8.098, 9.753], [2.514, 9.02, 5.619], [9.442, 9.755, 8.304], [0.722, 1.713, 9.446], [4.476, 9.098, 7.523], [3.671, 9.57, 10.766], [7.927, 3.803, 6.557], [1.882, 10.35, 12.272], [8.487, 1.21, 6.754], [0.356, 4.502, 10.342], [2.138, 0.875, 9.692], [0.017, 8.71, 8.928], [10.474, 4.051, 11.814], [3.513, 2.834, 5.963], [0.205, 0.426, 15.277], [7.33, 10.159, 12.792], [0.571, 7.324, 5.518], [4.574, 1.642, 6.336], [4.758, 7.742, 8.357], [4.74, 3.85, 11.265], [10.224, 1.245, 10.604], [5.928, 0.182, 9.729], [8.3, 8.898, 12.625], [0.358, 5.767, 5.957], [1.021, 3.278, 9.503], [0.873, 9.104, 10.299], [5.62, 6.753, 7.419], [9.351, 6.058, 8.483], [1.549, 5.638, 10.04], [9.397, 4.938, 9.642], [4.083, 9.208, 5.942], [4.116, 4.987, 10.246], [2.402, 6.937, 13.681], [9.804, 0.37, 7.176], [9.625, 7.436, 9.303], [4.896, 7.964, 5.217], [0.142, 5.61, 7.578], [4.504, 1.344, 7.941], [7.721, 0.94, 11.95], [1.109, 1.221, 18.128], [0.369, 1.413, 7.88], [4.37, 0.25, 5.518], [3.358, 4.21, 13.677], [9.456, 5.36, 5.222], [3.141, 5.681, 12.988], [3.315, 7.041, 8.523], [2.132, 10.139, 10.691], [8.481, 4.995, 16.331], [8.207, 6.273, 7.369], [3.06, 4.377, 6.276], [7.349, 2.369, 6.965], [4.09, 7.991, 15.759], [9.731, 5.248, 23.726], [6.235, 8.055, 23.782], [2.713, 2.702, 18.383], [0.985, 9.206, 23.351], [9.733, 10.498, 23.728], [7.982, 3.956, 23.355], [2.459, 6.572, 15.327], [0.983, 7.736, 21.96], [0.982, 5.212, 21.768], [2.732, 5.248, 23.722], [10.186, 0.592, 13.727], [9.768, 3.63, 19.662], [2.733, 1.373, 22.252], [0.653, 8.803, 18.843], [7.985, 9.205, 23.355], [6.23, 2.806, 23.783], [6.232, 1.369, 22.257], [0.982, 3.956, 23.35], [7.981, 2.485, 21.969], [8.096, 1.015, 17.816], [2.734, 6.622, 22.252], [9.782, 2.218, 18.135], [4.491, 10.462, 21.77], [8.395, 6.244, 17.418], [2.734, 8.058, 23.778], [4.488, 5.213, 21.77], [4.483, 3.956, 23.353], [1.12, 6.312, 17.862], [2.699, 6.46, 20.172], [1.157, 10.485, 19.712], [7.984, 7.735, 21.966], [3.241, 4.054, 16.859], [3.797, 0.973, 17.775], [7.982, 5.209, 21.772], [2.47, 7.77, 18.683], [7.68, 1.489, 15.601], [1.409, 4.899, 16.145], [4.486, 7.737, 21.964], [9.731, 1.37, 22.255], [2.983, 9.367, 19.773], [9.75, 6.294, 20.088], [5.869, 9.429, 19.014], [4.138, 6.794, 18.023], [7.982, 10.46, 21.773], [5.277, 3.945, 16.758], [6.232, 5.246, 23.729], [9.702, 0.859, 19.931], [4.696, 3.335, 18.751], [2.037, 3.885, 14.524], [0.981, 10.462, 21.768], [7.764, 10.414, 19.453], [9.736, 8.058, 23.778], [4.539, 0.257, 19.608], [4.487, 9.206, 23.353], [0.981, 2.485, 21.961], [0.772, 5.036, 19.605], [6.015, 2.235, 16.246], [6.159, 6.334, 20.166], [2.784, 8.929, 17.009], [6.234, 6.62, 22.256], [4.484, 2.487, 21.963], [9.732, 6.621, 22.254], [6.234, 10.496, 23.731], [2.734, 10.499, 23.721], [1.832, 0.654, 15.361], [2.731, 2.808, 23.776], [6.258, 1.204, 20.154], [4.45, 5.242, 19.561], [2.743, 1.365, 20.147], [9.733, 2.808, 23.78], [6.137, 5.151, 18.077], [3.063, 0.09, 16.464], [1.007, 7.452, 13.177], [7.763, 2.81, 14.062], [8.022, 4.992, 19.512], [8.314, 8.723, 18.569], [5.913, 7.688, 16.058], [10.28, 9.445, 15.787], [3.55, 8.136, 13.721], [9.387, 2.233, 12.378], [4.296, 10.022, 15.327], [9.952, 5.2, 15.649], [0.885, 3.698, 17.738], [10.38, 9.163, 12.579], [2.571, 4.077, 19.801], [6.504, 4.068, 13.881], [8.469, 3.643, 17.264], [9.894, 7.939, 17.332], [6.456, 7.478, 18.096], [7.119, 4.934, 15.39], [3.82, 10.246, 13.277]]}, "structure_after_r2SCAN": {"cell_angstrom": [10.5, 10.5, 29.0], "elements": "Si Si Si O O O O O Si O O O O O O O O O Si O Si O O O Si O O O O O Si O Si O O Si Si O Si Si Si O O O Si O O O Si O O Si O Si Si O O O O O O O O Si O O O Si Si O Si Si Hf O O Hf Hf O Hf O O O O O O Hf O Hf O Hf Hf O O Hf Hf O O O O Hf O O Hf O O O O Hf Hf Hf O Hf O O O O O Hf O O O O O Hf O Hf Hf O Hf O O O Hf O Hf O O O O O Hf O O O Al O O Sm O O O O Sm O O O Sm O Al O Sm Sm O Sm", "tags": "10100011001001011011010010101011010110001111011001101101000110010101100012212221222112122222121212221112112111221111212111212122111122222121112111111111111111111111", "positions_angstrom": [[5.207, 9.47, 10.529], [5.356, 6.507, 5.836], [5.5, 1.661, 9.163], [4.18, 5.397, 5.676], [1.628, 4.806, 5.604], [1.114, 8.47, 7.771], [4.942, 2.552, 10.381], [5.804, 4.391, 12.116], [8.049, 5.33, 6.048], [6.78, 2.412, 8.501], [9.181, 1.791, 15.945], [6.089, 2.103, 5.984], [2.906, 4.525, 7.9], [3.356, 3.437, 12.25], [0.042, 10.028, 5.972], [6.381, 0.191, 14.295], [4.308, 4.404, 14.455], [6.75, 5.894, 5.243], [2.898, 5.568, 9.148], [5.669, 9.473, 12.104], [1.043, 8.726, 6.178], [5.514, 8.102, 9.741], [2.514, 9.02, 5.619], [9.442, 9.755, 8.304], [0.656, 1.784, 9.446], [4.476, 9.098, 7.523], [3.587, 9.596, 10.688], [7.927, 3.803, 6.557], [1.84, 10.482, 12.285], [8.487, 1.21, 6.754], [0.358, 4.569, 10.319], [2.056, 0.975, 9.774], [0.017, 8.71, 8.928], [10.527, 4.171, 11.806], [3.513, 2.834, 5.963], [-0.188, 0.929, 15.108], [7.08, 9.971, 12.95], [0.571, 7.324, 5.518], [4.574, 1.642, 6.336], [4.758, 7.742, 8.357], [4.558, 3.906, 11.204], [10.034, 1.397, 10.521], [5.868, 0.217, 9.786], [8.025, 8.729, 13.261], [0.358, 5.767, 5.957], [0.995, 3.347, 9.461], [0.802, 9.198, 10.284], [5.62, 6.753, 7.419], [9.351, 6.058, 8.483], [1.503, 5.717, 9.977], [9.358, 4.931, 9.635], [4.083, 9.208, 5.942], [4.06, 5.048, 10.174], [2.033, 7.174, 13.486], [9.804, 0.37, 7.176], [9.623, 7.435, 9.295], [4.896, 7.964, 5.217], [0.142, 5.61, 7.578], [4.504, 1.344, 7.941], [7.825, 0.552, 12.0], [0.466, 1.522, 18.059], [0.369, 1.413, 7.88], [4.37, 0.25, 5.518], [2.927, 4.424, 13.492], [9.456, 5.36, 5.222], [2.758, 5.897, 12.81], [3.315, 7.041, 8.523], [2.061, 10.193, 10.725], [7.976, 5.306, 16.174], [8.207, 6.273, 7.369], [3.06, 4.377, 6.276], [7.349, 2.369, 6.965], [3.44, 8.196, 15.768], [9.057, 5.569, 23.59], [5.56, 8.376, 23.645], [2.075, 2.988, 18.26], [0.31, 9.527, 23.214], [9.059, 10.819, 23.591], [7.308, 4.276, 23.219], [1.91, 6.788, 15.133], [0.309, 8.057, 21.824], [0.307, 5.533, 21.632], [2.058, 5.569, 23.585], [10.049, 1.255, 13.552], [9.211, 3.911, 19.551], [2.059, 1.694, 22.115], [-0.036, 9.102, 18.699], [7.311, 9.526, 23.218], [5.556, 3.126, 23.646], [5.558, 1.69, 22.12], [0.308, 4.277, 23.213], [7.306, 2.806, 21.832], [7.407, 1.45, 17.732], [2.06, 6.943, 22.115], [9.174, 2.534, 18.02], [3.817, 10.782, 21.633], [7.877, 6.585, 17.21], [2.06, 8.379, 23.641], [3.814, 5.534, 21.634], [3.809, 4.277, 23.216], [0.513, 6.6, 17.678], [2.047, 6.764, 20.018], [0.494, 10.769, 19.594], [7.309, 8.056, 21.829], [2.663, 4.358, 16.744], [3.2, 1.259, 17.713], [7.308, 5.53, 21.635], [1.774, 8.082, 18.542], [7.072, 1.668, 15.515], [0.876, 5.133, 15.933], [3.811, 8.057, 21.827], [9.056, 1.691, 22.118], [2.315, 9.664, 19.638], [9.099, 6.592, 19.944], [5.282, 9.737, 18.944], [3.47, 7.182, 17.808], [7.308, 10.781, 21.636], [4.682, 4.195, 16.641], [5.558, 5.567, 23.592], [9.039, 1.17, 19.81], [4.08, 3.664, 18.64], [1.603, 4.126, 14.344], [0.307, 10.782, 21.631], [7.126, 10.768, 19.302], [9.062, 8.379, 23.641], [3.899, 0.53, 19.513], [3.812, 9.527, 23.216], [0.306, 2.806, 21.824], [0.142, 5.363, 19.441], [5.434, 2.483, 16.106], [5.468, 6.635, 20.02], [1.973, 9.23, 16.849], [5.56, 6.941, 22.119], [3.809, 2.808, 21.826], [9.058, 6.942, 22.117], [5.559, 10.817, 23.594], [2.06, 10.82, 23.584], [1.328, 1.317, 15.511], [2.057, 3.129, 23.639], [5.595, 1.532, 20.02], [3.791, 5.576, 19.398], [2.094, 1.667, 20.023], [9.059, 3.129, 23.643], [5.494, 5.489, 17.866], [2.451, 0.378, 16.412], [0.703, 7.761, 12.91], [7.229, 2.931, 13.981], [7.37, 5.234, 19.365], [7.755, 9.231, 18.159], [5.297, 7.964, 15.859], [10.02, 9.834, 15.247], [3.22, 8.312, 13.683], [8.957, 2.572, 12.124], [3.719, 10.232, 15.406], [9.429, 5.456, 15.454], [0.287, 3.973, 17.555], [10.03, 9.599, 12.608], [1.922, 4.377, 19.656], [6.063, 4.278, 13.844], [7.922, 4.0, 17.161], [9.38, 8.34, 16.917], [5.938, 7.819, 17.903], [6.651, 5.22, 15.22], [3.864, 10.412, 13.29]]}, "notes_on_the_results": {"known_limit": "Where our DFT code holds a lanthanide's 4f shell in the core, it uses pslibrary's PAW files with an added f projector. That projector was set by agreement with VASP, so a repeat in VASP isn't wholly independent. "}, "run_times": ["melt and quench of 2 cells with the learned potential PET-MAD, 64 runs (164 atoms): 2,030 to 4,439 s each on 4 vCPUs (AMD EPYC, Intel Xeon).", "r²SCAN relaxation in our DFT code, 128 runs (164 atoms): 111 to 1,265 s each on 16 vCPUs (AMD EPYC, Intel Xeon).", "HSE06 single point in our DFT code, 4 runs (164 atoms): 467 to 897 s each on 16 vCPUs (AMD EPYC, Intel Xeon)."]}